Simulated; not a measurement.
{"formula": "BaCaV2O7", "space_group": "Pnma", "property": "refractive index and optical absorption", "method": {"name": "r²SCAN by independent particles, moved to HSE06's gap, without excitons, local fields, phonons or spin–orbit coupling", "program": "dft", "known_error": "In our tests on 54 crystals with direct gaps over 1.2 eV, it missed the refractive index measured below the gap by 3% on average, while Abbe numbers were about a quarter too high, and absorption near the edge was often only half the measured."}, "notes": ["The onsets share the error of HSE06's gap. In our tests on 35 oxides of early transition metals to which it gave over 4 eV, HSE06's gap was always wider than the measured one, mostly an edge of absorption, by 1.0 eV on average.", "Coordinates of k are in the reciprocal axes of the conventional cell.", "The remaining notes are on the crystal's structure and ground state.", "In our tests on thirteen oxides of pentavalent V, the gap in r²SCAN was from 13% narrower than the measured one to 30% wider, and more often wider."], "values": {"refractive_index_at_long_wavelengths": 1.93, "electronic_permittivity": 3.73, "refractive_index_at_589_nm": 1.98, "refractive_index_at_589_nm_by_polarisation": {"along a": 1.98, "along b": 1.97, "along c": 1.98}, "birefringence_at_long_wavelengths": 0.013, "birefringence_at_589_nm": 0.013, "abbe_number": 29, "onset_of_direct_absorption_at_1_per_μm_eV": 4.86, "onset_above_band_gap_eV": 0.01, "onset_of_direct_absorption_at_10_per_μm_eV": 5.22, "direct_absorption_at_589_nm_per_μm": 0, "efficiency_of_an_ideal_solar_cell_0.5_μm_thick_by_direct_absorption_percent": 0.0}, "structure": {"cell": {"a": 15.481, "b": 5.786, "c": 7.418}, "sites": [["Ba", "4c", 0.2131, 0.25, 0.1376], ["Ca", "4c", 0.4463, 0.25, 0.3854], ["V", "4c", 0.1436, 0.25, 0.6615], ["V", "4c", 0.441, 0.25, 0.8051], ["O", "4c", 0.0369, 0.25, 0.559], ["O", "4c", 0.2237, 0.25, 0.5135], ["O", "4c", 0.3522, 0.25, 0.9261], ["O", "8d", 0.0587, 0.5197, 0.1596], ["O", "8d", 0.1545, 0.0164, 0.7969]], "relaxed_in": "r²SCAN", "starting_structure": "a calculated one from the Materials Project"}, "ground_state": {"method": "r²SCAN", "program": "dft", "energy_above_hull_meV_per_atom": 0, "magnetic_order": "none"}, "notes_on_the_results": {"notes": ["Every transition is moved up by 1.22 eV, which makes the least direct gap 4.86 eV, as in HSE06. That is also its band gap, to within 0.02 eV.", "The transition across r²SCAN's least direct gap, at a point near k = (0, 0, 0.39), is weak: its Kane energy 2|p|²/m is 0.23 eV, as a mean over polarisations (0.02 along a, 0.00 along b and 0.68 along c). That is summed over the 2 transitions within about 0.03 eV of the lowest. The first transition at that point whose mean Kane energy is 1 eV or more lies 0.92 eV higher.", "Some polarisation reaches 1 per μm at 4.86 eV, and at 5.07 eV all of them do, a spread of 0.21 eV. By axis, it is first reached at 4.96 eV along a, 5.07 eV along b and 4.86 eV along c.", "Up to 12 eV, the mean ε₂, smoothed, has peaks of 5.0 at 6.0 eV and 5.1 at 8.9 eV."]}, "run_times": {"this_property": ["HSE06 single point with band energies (44 atoms, 8 k-points, bands at 6 k-points): 50 s on 16 vCPUs (AMD EPYC).", "r²SCAN single point with independent-particle optics, 2 runs (44 atoms, 24 k-points): 38 s (1 k-point for the optics, 158 empty bands) and 8.9 min (218 empty bands) on 16 vCPUs (AMD EPYC).", "Together these used 2.8 vCPU-hours."]}}